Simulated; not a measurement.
{"formula": "RuSe2", "space_group": "Pa-3", "property": "lattice thermal conductivity", "of": {"temperature_K": 300}, "method": {"name": "the phonons' Boltzmann equation with three-phonon, four-phonon and isotope scattering, and wave-like tunnelling between branches, on forces from r²SCAN", "program": "The DFT code, phono3py 4.13 and FourPhonon 1.3, with our own scripts for the force constants", "known_error": "In our test of r²SCAN near 300 K on 44 crystals that are bonded in three dimensions, it lay typically 13% above single crystals' measured values and 50% above polycrystals', and one in ten was off by a factor of 2."}, "notes": ["The conductivity is a mean over directions, for the perfect lattice as it is at 0 K, whether or not that survives to this temperature.", "The force constants were fitted to the forces in 62 randomly displaced supercells, with Born charges found by perturbation theory with r²SCAN.", "The strongest bonds set the cubic forces' share, which says little of a loosely held atom.", "The carriers' medians are weighted by the heat that each mode carries, and that of the free path needn't be the product of the other two. These medians follow whichever modes still carry the heat, so more scattering can raise them.", "Branches are counted from the lowest at each wavevector.", "The phonons' mesh has 729 wavevectors, and a listed mode's share of the heat is that of all its equivalent wavevectors together. The modes nearest Γ also stand for the longer waves that the mesh misses, so their shares, and those of the lowest frequencies, depend on the mesh.", "Tunnelling between branches is in the conductivity, and is left out of the shares of the heat and of the medians.", "The grains' walls are taken to scatter every phonon.", "Wavevectors q are in the reciprocal axes of the conventional cell."], "values": {"conductivity_W_per_m_K": 22, "isotopically_pure_conductivity_W_per_m_K": 27, "conductivity_in_100_nm_grains_W_per_m_K": 14, "frequency_below_which_heat_is_carried_in_100_nm_grains_cm-1": {"50%": 119, "90%": 196}, "percent_of_heat_by_the_lowest_three_branches_in_100_nm_grains": 50, "lattice_thermal_diffusivity_mm2_per_s": 10, "isochoric_heat_capacity_MJ_per_m3_K": 2.15, "heat_carriers": {"median_free_path_nm": 56, "median_speed_km_per_s": 2.9, "median_lifetime_ps": 19, "percent_of_heat_capacity_that_carries_half_the_heat": 4.3}, "frequency_below_which_heat_is_carried_cm-1": {"50%": 101, "90%": 187}, "percent_of_heat_by_frequency_cm-1": {"0 to 25": 4, "25 to 50": 10, "50 to 75": 16, "75 to 100": 18, "100 to 125": 17, "125 to 150": 9, "150 to 175": 11, "175 to 200": 9, "200 to 225": 2, "over 225": 3}, "percent_of_heat_by_branch": {"1": 23, "2": 20, "3": 18, "4": 6, "5": 6, "6": 2, "7 to 36": 25}, "modes_that_carry_the_most_heat": [{"branch": 3, "at": "q = (1/9, 1/9, 0)", "equivalent_wavevectors": 12, "frequency_cm-1": 51, "speed_km_per_s": 5.7, "lifetime_ps": 42, "percent_of_heat": 3.0}, {"branch": 3, "at": "q = (1/9, 0, 0)", "equivalent_wavevectors": 6, "frequency_cm-1": 40, "speed_km_per_s": 6.3, "lifetime_ps": 45, "percent_of_heat": 2.3}, {"branch": 1, "at": "q = (1/9, 1/9, 0)", "equivalent_wavevectors": 12, "frequency_cm-1": 28, "speed_km_per_s": 3.2, "lifetime_ps": 87, "percent_of_heat": 2.1}, {"branch": 1, "at": "q = (1/9, 0, 0)", "equivalent_wavevectors": 6, "frequency_cm-1": 20, "speed_km_per_s": 3.2, "lifetime_ps": 140, "percent_of_heat": 1.8}, {"branch": 2, "at": "q = (1/9, 0, 0)", "equivalent_wavevectors": 6, "frequency_cm-1": 20, "speed_km_per_s": 3.2, "lifetime_ps": 130, "percent_of_heat": 1.8}, {"branch": 3, "at": "q = (2/9, 1/9, 1/9)", "equivalent_wavevectors": 24, "frequency_cm-1": 86, "speed_km_per_s": 5.2, "lifetime_ps": 18, "percent_of_heat": 1.7}, {"branch": 3, "at": "q = (1/9, 1/9, 1/9)", "equivalent_wavevectors": 8, "frequency_cm-1": 60, "speed_km_per_s": 5.4, "lifetime_ps": 36, "percent_of_heat": 1.4}, {"branch": 2, "at": "q = (1/9, 1/9, 0)", "equivalent_wavevectors": 12, "frequency_cm-1": 36, "speed_km_per_s": 4.0, "lifetime_ps": 36, "percent_of_heat": 1.3}], "heat_capacity_weighted_anharmonic_linewidth_percent_of_frequency": 0.17, "cubic_forces_at_classical_thermal_displacements_percent_of_harmonic": 11, "four_phonon_percent_of_heat_carrying_phonons_scattering": 5, "tunnelling_percent_of_conductivity": 1}, "structure": {"cell": {"a": 5.971}, "sites": [["Ru", "4a", 0, 0, 0], ["Se", "8c", 0.3803, 0.3803, 0.3803]], "relaxed_in": "r²SCAN", "starting_structure": "a measured one from the Crystallography Open Database"}, "ground_state": {"method": "r²SCAN", "program": "dft", "energy_above_hull_meV_per_atom": 0, "magnetic_order": "none"}, "notes_on_the_results": {"notes": ["The conductivity would be 6% higher without four-phonon scattering, and unchanged in the relaxation-time approximation.", "Our own correction for the longest sound waves, which phono3py's mesh samples poorly, gives 6% of the conductivity.", "By the fitted force constants, the lowest optical mode at Γ is 139 cm⁻¹, with 60% of its kinetic energy on Se and 40% on Ru; and the lowest mode of the waves that double the cell, at X, is 85 cm⁻¹, moving the atoms mostly across the wavevector, with 63% of its kinetic energy on Se and 37% on Ru.", "A separate calculation of its harmonic spectrum, by frozen waves, found no imaginary mode at its own wavevectors.", "The remaining notes are on the crystal's structure and ground state.", "At its size, the gap in r²SCAN is typically 20 to 40% too narrow, by our tests, and can be under half the real one."]}, "run_times": {"this_property": ["Drawing of randomly displaced supercells: 1 s on 4 vCPUs (Intel Xeon).", "r²SCAN single point, 46 runs: from 12 s (48 atoms, 2×2×2 k-mesh) to 59 s (60 atoms, 18 k-points) on 16 vCPUs (AMD EPYC), summing to 16 min.", "r²SCAN single point, 20 runs: from 23 s (36 atoms, 2×2×2 k-mesh) to 78 s (60 atoms, 4 k-points) on 4 vCPUs (AMD EPYC), summing to 14 min.", "r²SCAN DFPT permittivity and Born charges with their ground state (12 atoms, 108 k-points, further k-points of its own for the field's response): 21 s on 16 vCPUs (AMD EPYC).", "phono3py and FourPhonon, phonon Boltzmann transport with three-phonon scattering and randomly sampled four-phonon processes, after a fit of force constants to given forces (12 atoms, 729 three-phonon q-points): 85 s on 16 vCPUs (Intel Xeon).", "Together these used 5.7 vCPU-hours."]}}